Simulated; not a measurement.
{"molecule": "Si(SiCl3)Cl2", "what": "The cross section and rate for the ionisation of dichloro(trichlorosilyl)silicon by electrons, with its polarisability, in the gas", "formula": "Cl5Si2", "ligands": {"SiCl3": "trichlorosilyl"}, "about": "Each species is calculated as one molecule in vacuum, in its lowest form found. Molecules are chosen to fill series, and some have never been made.", "series": ["The ions of M(SiCl3)Cl2, in the gas", "The ions of SiCl2X, in the gas", "The ions of Si(SiCl3)Clₙ, in the gas"], "method": {"structure": "The lowest form found of the neutral, a doublet, from starts that the learned potential OrbMol-v2 proposed. It was relaxed in ωB97X-D3(BJ), in PySCF.", "cross_section": "The binary-encounter-Bethe (BEB) model of Kim and Rudd (Phys. Rev. A 50, 3954), a formula with no fitted constant, on the binding and kinetic energies of Hartree–Fock orbitals from PySCF 2.15.1. Those are in def2-TZVP. The level with the largest share (93%) of the orbital that ωB97X-D3(BJ)'s ion lacks is moved to ωB97M-V's vertical ionisation energy, as is any that lies above that, and the others keep Hartree–Fock's energies, which are often too deep. The rates depend strongly on those levels, so they're rougher than the peak. It's the total over all the ions that a collision gives, but leaves out excitation followed by autoionisation. Orbitals of like energies are listed together. Atoms beyond Ne have that basis uncontracted, and SBKJC core potentials, after Huo and Kim (Chem. Phys. Lett. 319, 576). Ionisation from those cores is left out.", "on_G₀W₀'s_levels": "The same sum, on ωB97X-D3(BJ)'s orbitals in that basis, with their binding energies from PySCF's G₀W₀ (density-fitted, by analytic continuation), and with no level moved. Each estimates a band of the photoelectron spectrum, without spin–orbit coupling, though beyond about 20 eV a real band often breaks up into satellites. Levels that DFT puts deeper than 40 eV only keep DFT's energies, and are marked so. A level's make-up is Löwdin's, in the free atoms' orbitals. Each spin has levels of its own, which only roughly stand for the ion's multiplets.", "dipole_and_polarisability": "ωB97M-V without its VV10 term, in PySCF, with all electrons in x2c-TZVPPall and diffuse functions. The polarisability is the electronic part alone, from the dipole in small static fields."}, "checks_against_measurements": ["On 13 measured peak cross sections of main-group molecules (etchants, CO2 and halides of Si, Ga, Ge and Sn), BEB on Hartree–Fock's levels is off by a mean of 1.54 Å² (20.6%), and it misses the limits that were set beforehand (20% in values, 50% in their differences, and 85% of those with the right sign). Its mean signed error is -9.8%, and its largest is 3.71 Å². Its differences between related molecules are 38% off, and 10 of the 11 that are clearly not zero have the right sign. On those 13, BEB on G₀W₀'s levels is off by 22.7%, and misses the limits too. On 7 more (alcohols, oxides of nitrogen and C2H2), which are too few to judge, the two are off by 12.5% and 20.6%, or 16.1% and 19.5% with a rough value for SiMe4.", "The rates, and the cross sections away from the peak, aren't checked.", "On 240 measured photoelectron bands up to 20 eV, of 50 small closed-shell molecules with no metal (matched in order), G₀W₀ is off by a mean of 0.24 eV (1.6%) and at most 1.0 eV, which passes the limit of 3% that was set beforehand. On 58 measured first bands of closed shells, many with heavy atoms, G₀W₀ is off by a mean of 0.15 eV (1.3%) and at most 0.5 eV, which passes the limit of 3% that was set beforehand. Radicals' aren't checked.", "On 16 measured polarisabilities (of hydrides, halides, three metallocenes and OsO4), ωB97M-V is off by a mean of 0.31 Å³ (3.6%), which passes the limit of 6% that was set beforehand, as do its trends. It had no case like this one, so this counts as unchecked."], "vertical_ionisation_energy_eV": {"ωB97M-V": 8.46, "PBE0-D3(BJ)": 8.61, "r²SCAN-D4": 8.55, "B2GP-PLYP-D3(BJ)": 8.55, "CCSD(T)": 8.57}, "Hartree–Fock_orbitals_[binding_eV,kinetic_eV,electrons]": [[9.7, 19.1, 1, "moved to the ionisation energy"], [11.7, 22.4, 1], [12.2, 22.7, 1], [12.9, 24.9, 4], [13.2, 24.1, 4], [13.5, 23.3, 2], [13.9, 22.5, 6], [14.1, 21.1, 1], [14.7, 19.5, 1], [15.4, 22.7, 2], [15.6, 18.1, 2], [16.0, 21.3, 4], [18.1, 18.3, 1], [18.7, 17.8, 1], [20.1, 14.3, 1], [20.7, 13.3, 1], [30.3, 14.9, 6], [30.9, 13.2, 2], [31.6, 12.3, 2]], "BEB_cross_section_Å²": {"10 eV": 0.208, "12 eV": 0.481, "15 eV": 2.1, "20 eV": 6.97, "30 eV": 13.7, "50 eV": 19.0, "70 eV": 19.9, "100 eV": 19.1, "200 eV": 14.7, "500 eV": 8.39, "1000 eV": 5.02}, "its_peak": {"eV": 70, "Å²": 19.9}, "BEB_rate_coefficient_for_Maxwellian_electrons_m³_per_s": {"kT = 2 eV": {"value": 4e-16, "with_the_methods'_highest_and_lowest_ionisation_energies": [3.8e-16, 4e-16]}, "kT = 3 eV": {"value": 3.4e-15, "with_the_methods'_highest_and_lowest_ionisation_energies": [3.3e-15, 3.4e-15]}, "kT = 5 eV": {"value": 2.4e-14, "with_the_methods'_highest_and_lowest_ionisation_energies": [2.4e-14, 2.4e-14]}, "kT = 10 eV": {"value": 1.3e-13, "with_the_methods'_highest_and_lowest_ionisation_energies": [1.3e-13, 1.3e-13]}}, "on_G₀W₀'s_levels": {"G₀W₀_levels_[binding_eV,kinetic_eV,electrons,make-up]": [[8.9, 19.1, 1, "48% Si 3p, 33% Cl 3p"], [11.1, 22.9, 1, "69% Cl 3p"], [11.5, 23.1, 1, "72% Cl 3p"], [12.1, 25.2, 4, "100% Cl 3p"], [12.4, 24.3, 4, "98% Cl 3p"], [12.7, 23.4, 2, "98% Cl 3p"], [13.1, 22.7, 6, "96% Cl 3p"], [13.3, 20.4, 1, "89% Cl 3p"], [13.6, 19.5, 1, "80% Cl 3p"], [14.5, 22.8, 2, "83% Cl 3p"], [14.6, 17.9, 2, "63% Cl 3p, 33% Si 3p"], [15.0, 21.2, 4, "77% Cl 3p"], [17.0, 17.9, 2, "59% Cl 3p, 22% Si 3s"], [18.4, 14.1, 1, "36% Cl 3p, 35% Si 3s"], [18.5, 13.5, 1, "38% Si 3s, 32% Cl 3p"], [25.6, 15.0, 6, "85% Cl 3s"], [26.2, 13.2, 2, "78% Cl 3s"], [26.7, 12.1, 2, "74% Cl 3s"]], "BEB_cross_section_Å²": {"10 eV": 0.126, "12 eV": 0.443, "15 eV": 3.0, "20 eV": 8.71, "30 eV": 16.2, "50 eV": 21.8, "70 eV": 22.5, "100 eV": 21.4, "200 eV": 16.2, "500 eV": 9.19, "1000 eV": 5.48}, "its_peak": {"eV": 66, "Å²": 22.5}, "BEB_rate_coefficient_for_Maxwellian_electrons_m³_per_s": {"kT = 2 eV": 4.6e-16, "kT = 3 eV": 4.2e-15, "kT = 5 eV": 3e-14, "kT = 10 eV": 1.6e-13}, "agreement": "Its first level, at 8.92 eV, is 6% above ωB97M-V's vertical ionisation energy. Its peak is 13% above that on Hartree–Fock's levels, and its rate at kT = 3 eV is 24% above theirs."}, "in_ωB97M-V": {"dipole_moment_D": 0.71, "mean_polarisability_Å³": 18.3}, "atoms_in_ωB97X-D3(BJ)_Å": "Si 0.000 0.000 0.000; Cl -0.234 1.688 3.163; Si -1.325 0.673 1.785; Cl -2.804 1.872 1.083; Cl -2.137 -0.973 2.651; Cl 0.818 1.682 -0.826; Cl 1.486 -1.188 0.749", "run_times": ["ωB97X-D3(BJ) relaxations of a neutral species, with its vibrations, and its single points in four functionals and with spin–orbit coupling, and its ions at that structure, its Hartree–Fock orbitals and its dipole in small fields, in PySCF (7 atoms): 925 s on 8 vCPUs (AMD EPYC).", "ωB97X-D3(BJ) single points of a neutral and its cation, with the neutral's Hartree–Fock orbitals and G0W0 levels, in PySCF (7 atoms): 150 s on 4 vCPUs (AMD EPYC)."]}